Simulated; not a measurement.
{"formula": "Tl2U3NpO12", "space_group": "R-3m", "property": "orbital make-up of the electronic states", "method": {"name": "r²SCAN+U (U = 1 eV on uranium and 1 eV on Np), with Löwdin's projections of the states", "program": "dft", "known_error": "We haven't tested it with a U on an f shell, and without a U another choice of orbitals often changes a share by 10 to 60% of itself, and typically moves a centre by 0.1 eV, or by 0.3 for an early metal's d and 0.7 for a metal's p."}, "notes": ["The DFT code projects the states on free atoms' orbitals, made orthogonal by Löwdin's method, and our own script averages over energy, so counts and shares are approximate.", "A shell's centre is the mean energy of the middle 80% of its filled states, over all its element's atoms, and its marks are the means around their 10% and 90% points. Its count includes its share of the bonds, so a formally empty shell has one too.", "What a shell has below the lowest energy that is counted, as in the 2s bands of N, O and F, is left out, so its count can be short.", "Energies are from the valence-band top, and states are counted down to −12 eV, or −17 for Tl 6s. A shell may have gaps between its marks, so its centre is a mean and needn't be a level. Weight in a distant band can pull a mark far out, and the centre too.", "The U lowers the filled states of the shell that it acts on and raises the empty ones, so these figures depend on its size.", "In reality the 5f states of U and Np are much changed by spin–orbit coupling and by correlation, which are left out, so their figures are only a rough guide.", "The shares of the highest filled and the lowest empty state are means over any states that are degenerate with them. Those within 0.3 eV can differ, since a flatter band nearby can outweigh that state.", "The rest of the states lies in shells that aren't named, such as most elements' outer s, or in no orbital, as between the atoms. Most metals' empty p shells aren't projected on, so their neighbours' counts and shares take in part of that weight.", "The d shells of U and Np are wide enough to take in part of the neighbours' states, so their weight in the filled states can be too high.", "These states are calculated without spin–orbit coupling, which would split Tl 6p.", "The remaining notes are on the crystal's structure and ground state.", "The ground state's moments on neptunium are the spins alone, without the orbital moments that spin–orbit coupling brings. The real moments on neptunium, and their order, may be quite different, or they may vanish.", "In our tests on UO₂, CeO₂ and CeF₃, the gap in r²SCAN+U was about 1 to 3 eV too narrow (against the measured gaps in Chen and Kaltsoyannis, J. Phys. Chem. C 126, 11426, 2022; Lukens et al., Chemical Science, 2023; and Itoh et al., Journal of Luminescence, 2009).", "With spin–orbit coupling a gap in r²SCAN+U is usually too narrow, so it needn't be nearer the real one than the gap without.", "r²SCAN+U can choose the wrong magnetic order, or give one to a crystal that really has none."], "caution": "The crystal's structure or ground state is in some doubt; see the notes after the results.", "values": {"filled_shells": {"Tl 6s": {"electrons_per_atom": 1.9, "centre_eV": -3.82, "lower_mark_eV": -5.5, "upper_mark_eV": -2.1}, "Tl 6p": {"electrons_per_atom": 0.4, "centre_eV": -3.02, "lower_mark_eV": -4.6, "upper_mark_eV": -1.5}, "U 6d": {"electrons_per_atom": 1.7, "centre_eV": -4.03, "lower_mark_eV": -5.3, "upper_mark_eV": -2.6}, "U 5f": {"electrons_per_atom": 2.4, "centre_eV": -2.66, "lower_mark_eV": -3.8, "upper_mark_eV": -1.4}, "Np 6d": {"electrons_per_atom": 1.3, "centre_eV": -3.72, "lower_mark_eV": -4.9, "upper_mark_eV": -2.1}, "Np 5f": {"electrons_per_atom": 3.7, "centre_eV": -0.74, "lower_mark_eV": -3.1, "upper_mark_eV": 0.0}, "O 2p": {"electrons_per_atom": 4.5, "centre_eV": -2.83, "lower_mark_eV": -4.5, "upper_mark_eV": -1.3}}, "shares_within_0.3_eV_of_the_valence_band_top_percent": {"Np 5f": 79, "O 2p": 15, "U 5f": 5, "U 6d": 1, "the rest": 1}, "shares_within_0.3_eV_of_the_conduction_band_bottom_percent": {"U 5f": 98, "O 2p": 1}, "shares_of_the_highest_filled_state_percent": {"Np 5f": 73, "O 2p": 20, "U 5f": 5, "the rest": 1}, "shares_of_the_lowest_empty_state_percent": {"U 5f": 97, "Tl 6p": 1, "O 2p": 1}, "other_spins_edge_below_the_valence_band_top_eV": 0.96, "other_spins_edge_above_the_conduction_band_bottom_eV": 0.01, "top_and_bottom_have_opposite_spins": false}, "structure": {"cell": {"a": 8.045, "c": 19.369}, "sites": [["Tl", "6c", 0, 0, 0.3173], ["U", "9d", 0.5, 0, 0.5], ["Np", "3a", 0, 0, 0], ["O", "18h", 0.1188, 0.8812, 0.1896], ["O", "18h", 0.1317, 0.8683, 0.934]], "relaxed_in": "r²SCAN+U (U = 1 eV on uranium and 1 eV on Np)", "starting_structure": "a calculated one from the Alexandria database"}, "ground_state": {"method": "r²SCAN+U", "program": "dft", "energy_above_hull_meV_per_atom": 65, "magnetic_order": "ferromagnetic", "kind_of_order_is_decided_in_this_method": false}, "notes_on_the_results": {"notes": ["The remaining notes are on the crystal's structure and ground state.", "The magnetic order is undecided, since the lowest states are too close to rank with confidence. The spins lie 8.0 Å or more apart and hardly couple, so they would be paramagnetic at all but the lowest temperatures.", "The electrons with a U may settle in several states, and this is the lowest that a search found in this cell."]}, "run_times": {"this_property": ["r²SCAN+U single point with density of states (18 atoms, 4×4×4 k-mesh, 9×9×9 k-mesh for the density of states, spin-polarised): 1.8 min on 16 vCPUs (Intel Xeon)."]}}